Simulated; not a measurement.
{"formula": "BiCrUO6", "space_group": "P-31c", "property": "magnetic ground state among collinear orders", "method": {"name": "r²SCAN+U (U = 1 eV on Cr and 1 eV on uranium)", "program": "dft", "known_error": "On oxides and halides with a U in our tests, it told rightly whether a magnet has a net moment or is an antiferromagnet in 158 of 184, missed measured ordered moments by 0.3 μB on average, and gave an order to 10 of 11 that really have none."}, "notes": ["The moments are spins alone, and a site's is that within a sphere whose radius is about 0.4 of its atom's shortest bond.", "The values with spin–orbit coupling rest on a further run, with no atom moved and the spins started along c. All the others leave it out.", "In our tests on oxides, the gap in r²SCAN with a U missed measured ones by 0.5 eV on average, and was about as often too wide as too narrow.", "With spin–orbit coupling a gap in r²SCAN+U is usually too narrow, so it needn't be nearer the real one than the gap without."], "caution": "Some of these results are doubtful; see the notes after them.", "structure": {"cell": {"a": 5.375, "c": 9.925}, "sites": [["Bi", "2b", 0, 0, 0], ["Cr", "2c", "1/3", "2/3", 0.25], ["U", "2d", "2/3", "1/3", 0.25], ["O", "12i", 0.0126, 0.3655, 0.1404]], "relaxed_in": "r²SCAN+U (U = 1 eV on Cr and 1 eV on uranium)", "starting_structure": "a calculated one from the Alexandria database"}, "values": {"magnetic_order": "antiferromagnetic", "kind_of_order_is_decided_in_this_method": true, "net_moment_μB_per_formula_unit": 0.0, "site_moments_μB": {"Cr": [2.39, -2.39], "U": [0.08, -0.08]}, "with_spin_orbit": {"sizes_of_spin_moments_μB": {"Cr": 2.39}}, "without_it_on_the_same_k_points": {"sizes_of_spin_moments_μB": {"Cr": 2.39}}, "list_of_orders": [{"order": "the ground state's order (spins opposed in none of the Cr–Cr pairs at 5.37 Å and all at 5.85 Å)", "energy_meV_per_magnetic_atom": -0.7}, {"order": "spins opposed in none of the Cr–Cr pairs at 5.37 Å and half at 5.85 Å", "energy_meV_per_magnetic_atom": -0.3}, {"order": "spins opposed in 2/3 of the Cr–Cr pairs at 5.37 Å and 1/3 at 5.85 Å", "energy_meV_per_magnetic_atom": -0.2}, {"order": "parallel spins", "energy_meV_per_magnetic_atom": 0}]}, "ground_state": {"method": "r²SCAN+U", "program": "dft", "energy_above_hull_meV_per_atom": 40}, "notes_on_the_results": {"notes": ["By their coarse meshes of k-points, the list's energies can be several meV off.", "Spins are parallel out to 5.37 Å, and opposed in all of the Cr–Cr pairs at 5.85 Å and in all at 7.95 Å. The spins form alternating (001) layers, 5.0 Å apart.", "This is the lowest state found from seven collinear starts. The list's distances and energies, per Cr, are from rougher runs with fewer k-points, on the structure relaxed from parallel spins. With the full k-points, and relaxed only where that promised a gain, this state lies 0.7 meV per Cr below parallel spins. Relaxing this order promised next to no gain, so its structure is the one to which the parallel start relaxed. The list leaves out further states, from +0.6 up."]}}